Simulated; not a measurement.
{"formula": "Ba4AsTe2Cl", "space_group": "P2/m", "property": "relaxed structure and formation energy", "method": {"name": "r²SCAN+rVV10", "program": "dft"}, "notes": ["A learned potential took the relaxation's first steps, and DFT finished it. No distortion of lower symmetry was looked for, except any that an order of spins or orbitals brings, so the crystal may be unstable against one.", "The values with spin–orbit coupling rest on a further run, with no atom moved. All the others leave it out.", "The hull is built from a list of measured and predicted phases of these elements, in the same method. Most of those were relaxed by a learned potential and then loosely by DFT, which in a few left the potential's cell as it was.", "A label such as Ba1 counts that element's sites, in the structure's order.", "The formation energy is relative to bcc Ba, grey As, trigonal Te and Cl₂ molecules.", "Our list of phases has no other structure of this formula, so none was compared.", "Without spin–orbit coupling, a narrow gap in r²SCAN+rVV10 of a compound of Sb, Te, Hg or Tl can be too wide as well as too narrow.", "With spin–orbit coupling a gap in r²SCAN+rVV10 is usually too narrow, so it needn't be nearer the real one than the gap without."], "values": {"formation_energy_eV_per_atom": -2.042, "energy_above_hull_meV_per_atom": 32, "cohesive_energy_eV_per_atom": 4.33, "band_gap_eV": 0.83, "gap_is_direct": true, "least_direct_gap_eV": 0.83, "density_g_per_cm3": 4.82, "volume_Å3_per_atom": 39.44, "magnetic_order": "none", "formation_energy_with_spin_orbit_eV_per_atom": -2.039, "band_gap_with_spin_orbit_eV": 0.71, "least_direct_gap_with_spin_orbit_eV": 0.71, "dimensions_of_bonding": 3, "is_polar": false, "nearest_neighbours_Å": {"Ba–As": 3.25, "Ba–Cl": 3.35, "Ba–Te": 3.42}, "neighbours": {"Ba1": "1 As at 3.25 Å, 2 Cl at 3.41 Å and 3 Te (2 at 3.42 and 1 at 3.52 Å) [BaAsCl₂Te₃ octahedron]", "Ba2": "2 As at 3.31 Å, 1 Cl at 3.35 Å and 3 Te (1 at 3.42 and 2 at 3.52 Å) [BaAs₂ClTe₃ octahedron, angles 87 to 94°]", "As": "6 Ba (2 at 3.25 and 4 at 3.31 Å)", "Te1": "6 Ba at 3.42 Å", "Te2": "6 Ba at 3.52 Å", "Cl": "6 Ba (2 at 3.35 and 4 at 3.41 Å)"}, "lowest_mixture_of_other_formulas": [{"formula": "BaTe", "space_group": "Fm-3m", "share_of_atoms": 0.5, "formation_energy_eV_per_atom": -2.114, "structure_is_from": "the Materials Project"}, {"formula": "Ba2AsCl", "space_group": "R-3m", "share_of_atoms": 0.5, "formation_energy_eV_per_atom": -2.033, "structure_is_by_analogy": true}], "energy_above_that_mixture_meV_per_atom": 32}, "structure": {"cell": {"a": 8.275, "b": 4.834, "c": 8.343, "beta": 109.04}, "sites": [["Ba", "2m", 0.2402, 0, 0.7604], ["Ba", "2n", 0.2367, 0.5, 0.2319], ["As", "1a", 0, 0, 0], ["Te", "1f", 0, 0.5, 0.5], ["Te", "1g", 0.5, 0, 0.5], ["Cl", "1e", 0.5, 0.5, 0]], "relaxed_in": "r²SCAN+rVV10", "before_relaxation": {"source": "a calculated one from the Alexandria database", "space_group": "P2/m", "cell": {"a": 8.396, "b": 4.887, "c": 8.436, "beta": 108.89}, "sites": [["Ba", "2m", 0.2375, 0, 0.7586], ["Ba", "2n", 0.2362, 0.5, 0.2327], ["As", "1a", 0, 0, 0], ["Te", "1f", 0, 0.5, 0.5], ["Te", "1g", 0.5, 0, 0.5], ["Cl", "1e", 0.5, 0.5, 0]]}}, "notes_on_the_results": {"notes": ["Through its 1 As, 3 Te and 2 Cl, Ba1 shares edges with 12 Ba, and corners with 6 Ba (Ba–As/Cl/Te–Ba 180°). Through its 2 As, 3 Te and 1 Cl, Ba2 shares edges with 12 Ba, and corners with 6 Ba (Ba–As/Cl/Te–Ba 180°).", "No moments survive from a start with parallel spins.", "The band gap is direct, at Γ."], "on_the_method": {"known_error": "On compounds with a large volume per atom in our tests, it missed measured formation enthalpies by 0.06 eV per atom and volumes by 1.7% on average. Its competing phases and elements may have used any of our builds. Put on one zero, their energies agreed within 0.13 meV per atom in nine of ten, but about one magnetic run in fifty ended in another state."}}, "run_times": {"relaxation_and_ground_state": ["The learned potential PET-MAD, first guess at the structure, which DFT may not use (8 atoms): 12 s on 4 vCPUs (AMD EPYC).", "r²SCAN+rVV10 single point, 2 runs (8 atoms): 11 s (36 k-points) and 16 s (32 k-points, spin-polarised) on 4 vCPUs (Intel Xeon).", "r²SCAN+rVV10 relaxation, 2 runs (8 atoms): 13 s (54 k-points, 5 steps) and 17 s (120 k-points, 3 steps) on 16 vCPUs (Intel Xeon).", "r²SCAN+rVV10 single point with band energies (8 atoms, 80 k-points, bands at 146 k-points): 13 s on 16 vCPUs (Intel Xeon).", "r²SCAN+rVV10 single point with band energies (8 atoms, 80 k-points, bands at 5 k-points): 19 s on 4 vCPUs (Intel Xeon).", "r²SCAN+rVV10+SOC single point with band energies, 2 runs (8 atoms, 36 k-points): 17 s (bands at 11 k-points) and 18 s (with a search for the band edges over many further k-points) on 16 vCPUs (Intel Xeon).", "Together these used 25 vCPU-minutes."]}}